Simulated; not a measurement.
{"formula": "Li4GaBr5", "space_group": "P3m1", "property": "spin–orbit splittings at the band edges", "method": {"name": "r²SCAN with spin–orbit coupling", "program": "dft", "known_error": "In our tests on 11 semiconductors with no atom heavier than tellurium, r²SCAN's split-off energies were typically 5% under the measured ones (in Carrier and Wei, arXiv:cond-mat/0403409), while its gaps are usually too narrow, and its spin splittings have had only one test against measurement (Sakano et al., arXiv:1205.3005)."}, "notes": ["The bands, and so the gap, were made self-consistent with spin–orbit coupling, with no atom moved.", "Coordinates of k are in the reciprocal axes of the conventional cell.", "The remaining notes are on the crystal's structure and ground state.", "The gap of a halide in r²SCAN+rVV10 is typically 25 to 35% too narrow, by our tests."], "structure": {"cell": {"a": 4.129, "c": 36.328}, "sites": [["Li", "1a", 0, 0, 0], ["Li", "1a", 0, 0, 0.1813], ["Li", "1a", 0, 0, 0.3629], ["Li", "1a", 0, 0, 0.5441], ["Li", "1a", 0, 0, 0.772], ["Li", "1b", "1/3", "2/3", 0.0905], ["Li", "1b", "1/3", "2/3", 0.2721], ["Li", "1b", "1/3", "2/3", 0.4537], ["Ga", "1b", "1/3", "2/3", 0.6607], ["Ga", "1b", "1/3", "2/3", 0.8884], ["Br", "1a", 0, 0, 0.0699], ["Br", "1a", 0, 0, 0.2515], ["Br", "1a", 0, 0, 0.4331], ["Br", "1a", 0, 0, 0.6149], ["Br", "1a", 0, 0, 0.8426], ["Br", "1b", "1/3", "2/3", 0.1607], ["Br", "1b", "1/3", "2/3", 0.3423], ["Br", "1b", "1/3", "2/3", 0.5239], ["Br", "1b", "1/3", "2/3", 0.7502], ["Br", "1b", "1/3", "2/3", 0.9779]], "relaxed_in": "r²SCAN+rVV10", "starting_structure": "a calculated one from the Alexandria database"}, "values": {"r²SCAN_gap_without_the_coupling_eV": 2.34, "r²SCAN_gap_with_the_coupling_eV": 2.27, "valence_top_at": "K", "conduction_bottom_at": "near k = (0.49, 0.01, 0.5)", "valence_spin_splitting_meV": 110, "conduction_spin_splitting_meV": 6, "conduction_spin_splitting_coefficient_α_eV_Å": 0.13}, "ground_state": {"method": "r²SCAN+rVV10", "program": "dft", "energy_above_hull_meV_per_atom": 86, "magnetic_order": "none"}, "notes_on_the_results": {"notes": ["Without the coupling, neither edge is a threefold level that lies clear of the other bands, so no split-off energy is given.", "Spins at the valence edge: the band's two branches lie 109 meV apart, with their spins along [0 0 1]. The edge is a valley away from the k-points at which time reversal makes them meet, so it has no linear coefficient. Of such points the band comes nearest to the edge at Γ, 239 meV lower, near which its branches part by 2αk, with α of 0.32 eV Å across [0 0 1] and next to nothing along it.", "Spins at the conduction edge: the band's two branches lie 5.6 meV apart. The edge lies 0.024 Å⁻¹ from L, where time reversal makes them meet, and under 1 meV lower than the band there. Near L they part by 2αk, with a linear coefficient α of 0.13 eV Å along [0 1 0] and next to nothing across it. The spins keep mostly to one axis, roughly along [2 1 0]. Their component along it makes up 100% of their squared length, with each direction of k weighted by its splitting squared. The points that are equivalent to it, or nearly, have other axes, and over them all the share is 49%. Rashba's pattern makes up 51% of the spins' squared length, with the same weights."]}, "run_times": {"this_property": ["r²SCAN single point, 2 runs (20 atoms): 13 s (36 k-points) and 16 s (81 k-points) on 4 vCPUs (Intel Xeon).", "r²SCAN single point with band energies, 2 runs (20 atoms, 36 k-points): 4 s (bands at 16 k-points) and 15 s (bands at 28 k-points) on 16 vCPUs.", "r²SCAN+SOC single point with band energies (20 atoms, 36 k-points, with a search for the band edges over many further k-points): 83 s on 16 vCPUs (Intel Xeon).", "Together these used 29 vCPU-minutes."]}}